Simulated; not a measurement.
{"formula": "MgInGa2", "space_group": "Cmcm", "property": "plasma frequency and Fermi velocity", "method": {"name": "r²SCAN", "program": "The DFT code and BoltzTraP2 26.3.1", "known_error": "In our tests on 28 metals, its plasma frequencies missed the measured ones by 13% in the median and were mostly too high, most of all in the magnets Fe and FeSn, at 1.7 and 2.6 times the measured."}, "notes": ["BoltzTraP2 interpolated the bands from 1400 irreducible k-points. The sums over the Fermi surface are at 300 K, without spin–orbit coupling. The plasma frequency is Drude's, unscreened. All electrons are taken to have one mean free path λ, which isn't calculated. Correlations that make electrons heavier are left out."], "values": {"plasma_frequency_eV": 7.42, "rms_fermi_velocity_1e5_m_per_s": 11.0, "resistivity_times_mean_free_path_1e-16_ohm_m2": 10.6, "lowest_plasma_frequency_eV": 5.14, "highest_plasma_frequency_eV": 8.73, "resistivity_times_mean_free_path_along_best_axis_1e-16_ohm_m2": 7.48, "resistivity_times_mean_free_path_along_worst_axis_1e-16_ohm_m2": 20.3}, "structure": {"cell": {"a": 4.15, "b": 12.204, "c": 6.641}, "sites": [["Mg", "4c", 0, 0.2333, 0.25], ["In", "4c", 0, 0.9445, 0.25], ["Ga", "8f", 0, 0.3958, 0.5523]], "relaxed_in": "r²SCAN", "starting_structure": "a calculated one from the Alexandria database"}, "ground_state": {"method": "r²SCAN", "program": "dft", "energy_above_hull_meV_per_atom": 102, "magnetic_order": "none"}, "notes_on_the_results": {"notes": ["The plasma frequency is 8.73 eV along c, 7.89 along a and 5.14 along b, with a root mean square of 7.42. On their own k-mesh, these sums have 0.36 states per eV and atom at the Fermi level.", "The resistivity times λ is 7.48 × 10⁻¹⁶ Ω m² along c, 9.91 along a and 20.3 along b, with a harmonic mean of 10.6."]}, "run_times": {"this_property": ["r²SCAN single point with band energies (8 atoms, 300 k-points, bands at 88 k-points): 31 s on 4 vCPUs (Intel Xeon).", "r²SCAN single point with band energies, 6 runs (8 atoms, 300 k-points): from 8 s (bands at 320 k-points) to 29 s (bands at 1,400 k-points) on 16 vCPUs, summing to 92 s.", "BoltzTraP2, band interpolation and Boltzmann transport, 4 runs (8 atoms, 6 bands): from 8 s (220 irreducible k-points) to 20 s (1,400 irreducible k-points) on 4 vCPUs (AMD EPYC), summing to 61 s.", "Together these used 31 vCPU-minutes."]}}